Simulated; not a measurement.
{"formula": "TiTe2", "space_group": "P6_3mc", "property": "band gap", "method": {"name": "HSE06, without phonons or spin–orbit coupling, but for the values that name the coupling", "program": "dft", "known_error": "In our tests HSE06 closed several narrow gaps, of up to 0.3 eV, and an optical one of 0.75 eV. A zero can also be false where the real crystal has a lower symmetry."}, "notes": ["The calculation keeps the crystal's symmetry, so it could miss a gap that needs orbitals or charges to order, or atoms to pair."], "caution": "The crystal's structure or ground state is in some doubt; see the notes after the results.", "structure": {"cell": {"a": 3.771, "c": 13.56}, "sites": [["Ti", "2b", "1/3", "2/3", 0], ["Te", "2a", 0, 0, 0.1264], ["Te", "2b", "1/3", "2/3", 0.3745]], "relaxed_in": "r²SCAN+rVV10", "starting_structure": "a calculated one from the Open Quantum Materials Database"}, "values": {"band_gap_eV": 0.0, "band_gap_with_spin_orbit_eV": 0.0}, "measured": ["Measured on TiTe2 (P-3m1): band gap 0 eV (metallic, no gap)."], "ground_state": {"method": "r²SCAN+rVV10", "program": "dft", "energy_above_hull_meV_per_atom": 7, "band_gap_eV": 0.0, "band_gap_with_spin_orbit_eV": 0.0, "magnetic_order": "none"}, "notes_on_the_results": {"notes": ["When HSE06 is made self-consistent with spin–orbit coupling, there is still no gap.", "The remaining notes are on the crystal's structure and ground state.", "The crystal's relaxation began in space group Cmc2_1 with 6 atoms in the primitive cell, and ended within 0.03 Å of the higher symmetry of space group P6_3mc.", "The crystal lies 7 meV per atom above another structure of this formula, in space group P-3m1."]}, "run_times": {"this_property": ["HSE06 single point with band energies (6 atoms, 98 k-points, bands at 2 k-points): 23 s on 16 vCPUs (AMD EPYC).", "HSE06 single point (6 atoms, 98 k-points): 13 s on 16 vCPUs (AMD EPYC).", "r²SCAN+SOC single point with band energies (6 atoms, 243 k-points, with a search for the band edges over many further k-points): 8 s on 16 vCPUs (AMD EPYC).", "HSE06+SOC single point with band energies (6 atoms, 98 k-points, bands at 1 k-point): 2.0 min on 16 vCPUs (AMD EPYC).", "r²SCAN single point, 2 runs (6 atoms): 7 s (72 k-points) and 17 s (676 k-points) on 4 vCPUs (AMD EPYC).", "r²SCAN single point with band energies (6 atoms, 363 k-points, bands at 123 k-points): 23 s on 4 vCPUs (AMD EPYC).", "Together these used 47 vCPU-minutes."]}}